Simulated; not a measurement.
{"formula": "Ba2YSn2F11", "space_group": "P3_2", "property": "Bader charges", "method": {"name": "r²SCAN, with Bader's analysis of the density", "program": "our DFT code", "known_error": "In our tests on over 100 crystals, our DFT code's and VASP's mean charges of an element differed by 0.01 e in the median, and by about 0.3 e at most, in perchlorates, where our DFT code's match a calculation with all the electrons."}, "notes": ["A Bader charge is not an oxidation state: in a salt it's usually smaller, and in an alloy it also counts how the atoms share the space.", "Our own script averages the atoms' charges, and gives any maximum of the density on a bond between two like atoms of a non-metal or metalloid to those atoms.", "The values leave out spin–orbit coupling.", "The remaining notes are on the crystal's structure and ground state.", "The gap of a halide in r²SCAN is typically 25 to 35% too narrow, by our tests."], "caution": "The crystal's structure or ground state is in some doubt; see the notes after the results.", "values": {"mean_charges_e": {"Ba": 1.75, "Y": 2.38, "Sn": 1.57, "F": -0.82}, "mean_basin_volumes_Å3": {"Ba": 24.4, "Y": 12.2, "Sn": 21.8, "F": 15.3}}, "structure": {"cell": {"a": 8.08, "c": 14.488}, "sites": [["Ba", "3a", -0.0069, 0.1502, 0], ["Ba", "3a", 0.4513, 0.1255, 0.7997], ["Y", "3a", 0.1567, 0.4746, 0.2154], ["Sn", "3a", 0.1176, 0.3984, 0.7234], ["Sn", "3a", 0.4394, 0.3495, 0.548], ["F", "3a", 0.0933, 0.6937, 0.4452], ["F", "3a", 0.1847, 0.0266, 0.5204], ["F", "3a", 0.0052, 0.8437, 0.0734], ["F", "3a", 0.1943, 0.838, 0.6847], ["F", "3a", 0.1737, 0.7477, 0.2358], ["F", "3a", 0.1874, 0.5374, 0.5856], ["F", "3a", 0.0969, 0.565, 0.0736], ["F", "3a", 0.2635, 0.0715, 0.9563], ["F", "3a", 0.5204, 0.1501, 0.6032], ["F", "3a", 0.5139, 0.2669, 0.4271], ["F", "3a", 0.4687, 0.2116, 0.2252]], "relaxed_in": "r²SCAN", "starting_structure": "a calculated one from the Materials Project"}, "ground_state": {"method": "r²SCAN", "program": "our DFT code", "energy_above_hull_meV_per_atom": 74, "magnetic_order": "none"}, "notes_on_the_results": {"notes": ["The remaining notes are on the crystal's structure and ground state.", "The crystal's relaxation moved far from the starting structure."]}, "run_times": {"this_property": ["Our DFT code, r²SCAN single point with Bader charges (48 atoms, 75 k-points): 62 s on 16 vCPUs (Intel Xeon)."]}}